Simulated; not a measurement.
{"formula": "Ba3MgU2O9", "space_group": "P-3m1", "property": "phonon spectrum", "method": {"name": "harmonic phonons by finite displacements in r²SCAN+U", "program": "Our DFT code for the forces and phonopy 4.13 for the interpolation, with our own scripts for the force constants and sums", "known_error": "In our tests of r²SCAN, 11 of 136 crystals with a measured structure had an imaginary mode, and in 7 crystals whose lowest mode was at 20i to 73i cm⁻¹, VASP's lay within 9 cm⁻¹ of it."}, "notes": ["The force constants are from frozen waves at 4 distinct wavevectors, on a superlattice that is at least 12 Å across.", "The LO–TO splitting is from Born charges and ε∞ found by perturbation theory in our DFT code with PBEsol+U, on the crystal as relaxed in PBEsol+U, with a U of 4 eV on uranium, so the longitudinal modes and the highest frequency are less sure than the rest.", "The optical frequencies at Γ are without the shift of the longitudinal modes.", "The zone's boundary is listed only where a wave doubles the cell.", "The dispersion's lines are in the reciprocal axes of the conventional cell, and run from Γ up to the wave that doubles the primitive cell. A point with * is interpolated, which is least sure for the lowest branches, and can make a real mode imaginary. At ζ = 0 the longitudinal modes have their shift for that direction.", "A negative frequency is an imaginary one.", "The vibrations are calculated without spin–orbit coupling, which can shift them with such heavy atoms.", "The remaining notes are on the crystal's structure and ground state.", "The ground state's moments on uranium are the spins alone, without the orbital moments that spin–orbit coupling brings. The real moments on uranium, and their order, may be quite different, or they may vanish.", "In our tests on UO₂, CeO₂ and CeF₃, the gap in r²SCAN+U was about 1 to 3 eV too narrow (against the measured gaps in Chen and Kaltsoyannis, J. Phys. Chem. C 126, 11426, 2022; Lukens et al., Chemical Science, 2023; and Itoh et al., Journal of Luminescence, 2009).", "With spin–orbit coupling a gap in r²SCAN+U is usually too narrow, so it needn't be nearer the real one than the gap without.", "r²SCAN+U can choose the wrong magnetic order, or give one to a crystal that really has none."], "caution": "Some of these results are doubtful; see the notes after them.", "structure": {"cell": {"a": 6.034, "c": 7.456}, "sites": [["Ba", "1a", 0, 0, 0], ["Ba", "2d", "1/3", "2/3", 0.3485], ["Mg", "1b", 0, 0, 0.5], ["U", "2d", "1/3", "2/3", 0.8213], ["O", "3e", 0.5, 0, 0], ["O", "6i", 0.1665, 0.8335, 0.6649]], "relaxed_in": "r²SCAN+U (U = 1 eV on uranium)", "starting_structure": "a calculated one from the Alexandria database"}, "values": {"has_imaginary_modes": true, "most_imaginary_frequency_cm-1": -94, "most_imaginary_at": "A", "highest_frequency_cm-1": 773, "optical_frequencies_at_gamma_cm-1": [34, 42, 42, 53, 76, 76, 76, 76, 87, 87, 92, 94, 94, 102, 102, 181, 191, 191, 209, 213, 213, 229, 229, 230, 284, 291, 291, 310, 310, 315, 315, 346, 350, 421, 421, 465, 465, 538, 538, 544, 719, 768], "highest_longitudinal_frequency_at_gamma_cm-1": 770, "frequencies_at_zone_boundary_cm-1": {"A": [-94, -94, -91, 48, 48, 58, 58, 63, 84, 84, 92, 96, 96, 105, 110, 110, 114, 157, 174, 183, 206, 206, 216, 216, 245, 245, 260, 260, 269, 302, 307, 307, 328, 328, 332, 402, 402, 417, 488, 488, 531, 531, 685, 698, 773], "M": [-62, 40, 58, 71, 71, 74, 79, 81, 83, 91, 96, 115, 115, 121, 132, 138, 147, 165, 166, 194, 204, 207, 221, 239, 240, 242, 259, 265, 272, 275, 277, 311, 315, 328, 370, 380, 407, 479, 487, 501, 529, 545, 665, 723, 744], "L": [44, 57, 62, 69, 70, 71, 79, 79, 81, 93, 96, 105, 110, 126, 130, 137, 147, 149, 164, 199, 200, 231, 233, 234, 234, 234, 254, 268, 275, 278, 286, 297, 311, 338, 353, 367, 428, 464, 481, 535, 536, 547, 641, 719, 748]}, "dispersion_cm-1": {"(ζ, 0, 0)": {"ζ = 0": [0, 0, 0, 34, 42, 42, 53, 76, 76, 76, 82, 87, 87, 92, 94, 102, 102, 124, 181, 191, 191, 209, 213, 213, 229, 230, 260, 284, 291, 297, 310, 315, 315, 341, 346, 350, 421, 459, 465, 465, 538, 544, 655, 719, 768], "ζ = 1/4*": [-46, 38, 41, 53, 72, 74, 77, 78, 81, 88, 91, 93, 93, 105, 114, 115, 134, 146, 170, 183, 194, 202, 221, 223, 235, 236, 265, 272, 275, 288, 304, 315, 316, 333, 354, 367, 413, 457, 476, 505, 534, 534, 662, 716, 760], "ζ = 1/2": [-62, 40, 58, 71, 71, 74, 79, 81, 83, 91, 96, 115, 115, 121, 132, 138, 147, 165, 166, 194, 204, 207, 221, 239, 240, 242, 259, 265, 272, 275, 277, 311, 315, 328, 370, 380, 407, 479, 487, 501, 529, 545, 665, 723, 744]}, "(ζ, ζ, 0)": {"ζ = 0": [0, 0, 0, 34, 42, 42, 53, 76, 76, 76, 82, 87, 87, 92, 94, 102, 102, 124, 181, 191, 191, 209, 213, 213, 229, 230, 260, 284, 291, 297, 310, 315, 315, 341, 346, 350, 421, 459, 465, 465, 538, 544, 655, 719, 768], "ζ = 1/3*": [38, 61, 69, 69, 73, 73, 81, 84, 85, 85, 93, 93, 112, 112, 112, 148, 152, 152, 202, 218, 218, 219, 225, 225, 239, 239, 242, 256, 256, 266, 305, 305, 305, 346, 369, 369, 430, 460, 460, 537, 537, 543, 661, 731, 731], "ζ = 1/2": [-62, 40, 58, 71, 71, 74, 79, 81, 83, 91, 96, 115, 115, 121, 132, 138, 147, 165, 166, 194, 204, 207, 221, 239, 240, 242, 259, 265, 272, 275, 277, 311, 315, 328, 370, 380, 407, 479, 487, 501, 529, 545, 665, 723, 744]}, "(0, 0, ζ)": {"ζ = 0": [0, 0, 0, 34, 42, 42, 61, 76, 76, 76, 76, 87, 87, 92, 94, 94, 102, 132, 181, 191, 191, 209, 213, 213, 229, 229, 257, 291, 291, 304, 310, 310, 315, 315, 346, 407, 421, 421, 465, 465, 538, 538, 660, 719, 770], "ζ = 1/4*": [-71, -69, -69, 30, 30, 54, 67, 67, 67, 81, 81, 94, 95, 95, 106, 106, 128, 140, 170, 197, 197, 202, 218, 218, 231, 231, 263, 279, 279, 304, 307, 307, 324, 324, 339, 410, 410, 413, 478, 478, 535, 535, 670, 711, 772], "ζ = 1/2": [-94, -94, -91, 48, 48, 58, 58, 63, 84, 84, 92, 96, 96, 105, 110, 110, 114, 157, 174, 183, 206, 206, 216, 216, 245, 245, 260, 260, 269, 302, 307, 307, 328, 328, 332, 402, 402, 417, 488, 488, 531, 531, 685, 698, 773]}}, "density_of_states": {"bin_width_cm-1": 40, "percent_of_modes": [1, 15, 15, 7, 6, 10, 9, 8, 4, 3, 3, 3, 3, 5, 0, 0, 2, 2, 2, 1], "percent_imaginary": 1.6}, "mean_frequency_cm-1": null, "zero_point_energy_meV_per_atom": null, "vibrational_entropy_J_per_K_mol_atoms": null, "isochoric_heat_capacity_J_per_K_mol_atoms": null}, "ground_state": {"method": "r²SCAN+U", "program": "our DFT code", "energy_above_hull_meV_per_atom": 0, "magnetic_order": "antiferromagnetic"}, "notes_on_the_results": {"notes": ["There are imaginary modes at 2 of the 4 wavevectors that were calculated. The lowest calculated mode is 94i cm⁻¹ at A. It has 100% of its kinetic energy on O. O moves furthest. So the crystal would distort at 0 K, unless zero-point motion prevents it. Heat can make such a structure stable, which harmonic phonons can't show.", "The sums over the modes don't count as values, since they need every mode to be real. With every imaginary mode, which is 1.6% of all, taken as a real one of the same size, the sums over the zone give a mean frequency of 255 cm⁻¹, a zero-point energy of 47.4 meV per atom, and at 298 K an entropy of 29.0 and a heat capacity of 21.3 J/(K·mol of atoms). The lowest gap in the spectrum runs from 548 to 641 cm⁻¹.", "The forces are those of its calculated antiferromagnetic order at 0 K.", "The remaining notes are on the crystal's structure and ground state.", "One compound that might be among its lowest competing phases, Ba₁₇U₁₁O₄₂ (from the Materials Project, space group P-1, with 70 atoms in its primitive cell), went uncalculated, so the energy above the hull may be too low."]}, "run_times": {"this_property": ["Our DFT code, r²SCAN+U single point (15 atoms, 144 k-points, spin-polarised): 85 s on 4 vCPUs (Intel Xeon).", "Our DFT code, r²SCAN+U single point, 52 runs (spin-polarised): from 50 s (15 atoms, 144 k-points) to 8.1 min (30 atoms, 72 k-points) on 16 vCPUs, summing to 3.1 h.", "Our DFT code, PBEsol+U single point, 5 runs (15 atoms, spin-polarised): from 11 s (18 k-points, light settings) to 1.7 min (144 k-points) on 4 vCPUs (Intel Xeon), summing to 3.1 min.", "Our DFT code, PBEsol+U search for the lowest filling of the orbitals, 2 runs (15 atoms, 18 k-points, spin-polarised, light settings): 16 to 21 s each on 4 vCPUs (Intel Xeon).", "Our DFT code, PBEsol+U relaxation (15 atoms, 36 k-points, spin-polarised, 6 steps): 1.8 min on 4 vCPUs (Intel Xeon).", "Our DFT code, PBEsol+U single point with band energies (15 atoms, 144 k-points, bands at 39 k-points, spin-polarised): 44 s on 16 vCPUs (Intel Xeon).", "Our DFT code, PBEsol+U single point with band energies (15 atoms, 144 k-points, bands at 22 k-points, spin-polarised): 2.0 min on 4 vCPUs (Intel Xeon).", "Our DFT code, PBEsol+U DFPT permittivity and Born charges with their ground state (15 atoms, 36 k-points, 48-point k-mesh for the field's response in a reduced basis, spin-polarised): 2.0 min on 16 vCPUs (Intel Xeon).", "phonopy, phonon spectrum and thermal properties from given force constants (15 atoms): 10 s on 4 vCPUs (Intel Xeon).", "phonopy, phonon density of states from given force constants (15 atoms): 5 s on 4 vCPUs (Intel Xeon).", "phonopy, phonon dispersion from given force constants (15 atoms): 1 s on 4 vCPUs (Intel Xeon).", "Together these used 51 vCPU-hours."]}}